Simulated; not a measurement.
{"formula": "VPO4·H2O", "space_group": "C2/c", "property": "magnetic ground state among collinear orders", "method": {"name": "r²SCAN+U (U = 1 eV on V)", "program": "dft", "known_error": "On oxides and halides with a U in our tests, it told rightly whether a magnet has a net moment or is an antiferromagnet in 158 of 184, missed measured ordered moments by 0.3 μB on average, and gave an order to 10 of 11 that really have none. Its competing phases and elements may have used any of our builds. Put on one zero, their energies agreed within 0.13 meV per atom in nine of ten, but about one magnetic run in fifty ended in another state."}, "notes": ["The moments are spins alone, and a site's is that within a sphere whose radius is about 0.4 of its atom's shortest bond.", "In our tests on oxides, the gap in r²SCAN with a U missed measured ones by 0.5 eV on average, and was about as often too wide as too narrow."], "caution": "Some of these results are doubtful; see the notes after them.", "structure": {"cell": {"a": 6.667, "b": 7.869, "c": 7.363, "beta": 114.89}, "sites": [["V", "4c", 0.25, 0.25, 0], ["H", "8f", 0.0898, 0.0429, 0.7012], ["P", "4e", 0, 0.42, 0.25], ["O", "4e", 0, 0.8825, 0.25], ["O", "8f", 0.027, 0.3088, 0.0916], ["O", "8f", 0.2083, 0.4676, 0.8495]], "relaxed_in": "r²SCAN+U (U = 1 eV on V)", "starting_structure": "a guess, made by putting other elements into another crystal's structure, and relaxing or resizing it with learned potentials"}, "values": {"magnetic_order": "ferromagnetic", "kind_of_order_is_decided_in_this_method": true, "net_moment_μB_per_formula_unit": 2.0, "magnetisation_T": 0.27, "site_moments_μB": {"V": 1.53}, "list_of_orders": [{"order": "parallel spins", "energy_meV_per_magnetic_atom": 0}, {"order": "spins opposed in half of the V–V pairs at 3.79 Å and half at 5.16 Å", "energy_meV_per_magnetic_atom": 0.6}, {"order": "spins opposed in all of the V–V pairs at 3.79 Å and all at 5.16 Å", "energy_meV_per_magnetic_atom": 1.1}, {"order": "spins opposed in none of the V–V pairs at 3.79 Å and half at 5.16 Å", "energy_meV_per_magnetic_atom": 1.2}]}, "ground_state": {"method": "r²SCAN+U", "program": "dft", "energy_above_hull_meV_per_atom": 0}, "notes_on_the_results": {"notes": ["By their coarse meshes of k-points, the list's energies can be several meV off.", "This is the lowest state found from ten collinear starts. The list's distances and energies, per V, are from rougher runs with fewer k-points, on the structure relaxed from parallel spins. With the full k-points, and relaxed only where that promised a gain, the best other state of short period (spins opposed in all of the pairs at 3.79 Å and all at 5.16 Å) lies 1.1 meV per V higher. An order that turns over less often, as with two layers up and two down, or unevenly, as with one spin in four, lies closer to parallel spins, at +0.6 meV per V with the full k-points, but isn't counted as the best other state. The list leaves out further states, from +1.4 up.", "The electrons with a U may settle in several states, and this is the lowest that a search found in this cell."]}}